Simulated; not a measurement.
{"formula": "Y3VPd12", "space_group": "P4/mmm", "property": "magnetic moments under pressure", "method": {"name": "r²SCAN, from cells of slightly less and more volume with the shape and atoms relaxed, at 0 K", "program": "dft", "known_error": "In our tests of r²SCAN on three strongly magnetic metals, the net moment's fall with pressure was within 12% of the measured one in two of them, but three times too small in YFe₂, and in 29 crystals whose d ln m/d ln V was 1 or more, another meta-GGA found no magnetic order in half, and typically differed by a factor of two in the rest."}, "notes": ["The remaining notes are on the crystal's structure and ground state.", "r²SCAN can give a metal moments that are too large, or that the real one lacks, and can choose the wrong order."], "structure": {"cell": {"a": 4.042, "c": 16.158}, "sites": [["Y", "1a", 0, 0, 0], ["Y", "2g", 0, 0, 0.2554], ["V", "1b", 0, 0, 0.5], ["Pd", "1c", 0.5, 0.5, 0], ["Pd", "1d", 0.5, 0.5, 0.5], ["Pd", "2h", 0.5, 0.5, 0.2583], ["Pd", "4i", 0, 0.5, 0.1288], ["Pd", "4i", 0, 0.5, 0.3878]], "relaxed_in": "r²SCAN", "starting_structure": "a calculated one from the Alexandria database"}, "values": {"log_moment_slope_with_log_volume": 1.87, "hydrostatic_bulk_modulus_GPa": 145}, "ground_state": {"method": "r²SCAN", "program": "dft", "energy_above_hull_meV_per_atom": 7, "magnetic_order": "antiferromagnetic"}, "notes_on_the_results": {"notes": ["With 2% less and more volume (steps of 0.02 in ln V), and the shape and atoms relaxed, in the same magnetic order, the pressure changes by +3.05 and −2.76 GPa, which is a bulk modulus of 145 GPa. Each 1% of volume changes a by 0.34% and c by 0.32%.", "The integral of the spin density's size, which is 0.14 μB per atom, changes by −3.90% when squeezed and by +3.57% when stretched, so d ln m/d ln V is 1.87."]}, "run_times": {"this_property": ["r²SCAN relaxation in a fixed cell, 5 runs (32 atoms, 243 k-points, spin-polarised): from 71 s (3 steps) to 4.2 min (4 steps) on 16 vCPUs, summing to 14 min."]}}